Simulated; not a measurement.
{"what": "The passage of one Sr atom through monolayer 1H-WS₂ with O in place of one S of the upper face.", "series": ["Metals through monolayer 1H-WS₂ with O in place of one S of the upper face (the metal changes)", "Sr through openings in monolayer 1H-WS₂ (the opening changes)", "Sr through sheets with O in place of one chalcogen of the upper face (the sheet changes)"], "method": "Plane-wave PAW DFT in our DFT code, with a smooth cutoff about 540 eV, Gaussian smearing of 0.01 eV, a dipole correction and a search for lower electronic states at each minimum and top. Structures, and every value that names no other method, are from r²SCAN+rVV10 on Γ alone, at its own lattice constant. The values of HSE06+rVV10, rev-vdW-DF2, RPBE are single points at those structures, and not their own minima or saddles. HSE06's rVV10 has our DFT code's own fitted damping. RPBE has no dispersion. Each value under energies includes the change that r²SCAN+rVV10 gave on a Γ-centred 3×3 k-mesh. The periodic cell is neutral, with one guest, and the sheet free-standing, with no substrate, metal film or field. Energies are static, with no zero-point or thermal terms, and with collinear spin and no spin–orbit coupling.", "search": "The learned potential PET-MAD-S 1.6 proposed the structures: it dropped the atom on up to ten spots of each face (or of one, where they're alike) and put it at 16 random places in the sheet, all within 2.4 Å of the defect's middle, and relaxed 8 ways through, of which 3 had their minima relaxed in DFT. The minima and tops given here were then relaxed in r²SCAN+rVV10, with every atom free and the cell fixed, the tops by a climbing elastic band. The atom was also dropped into the widest channel in r²SCAN+rVV10 itself. The path is the lowest over all those hops, which may be joined through copies by symmetry. Hops that looked far lower than the highest weren't climbed. No path was tried on which the atom stays behind in place of one of the sheet's, so a lower route may exist. The landings and the path were chosen on the coarser k-mesh. In choosing the deepest minimum, one more within 0.15 eV of the lowest was also compared on the finer one.", "lab_check": "The barriers are unchecked, as we found no measured one for a metal's passage through a known opening. Against related measurements, mostly on supported sheets or bulk crystals, r²SCAN+rVV10 missed two of our marks. Taking a top under the free atom's energy plus 0.3 eV as passable, it gave 4 of 5 reported outcomes (3 of them inferred with DFT's help), but not the only one that was blocked, Au at bilayer silica. For K on graphene it gave a binding 46% (0.46 eV) stronger, and a height just over 7% lower, than those on graphite, against marks of 25% and 7%. It met our marks on 6 bond lengths in graphene's holes (1.2% off on average; 4 are EXAFS fits of N-doped carbon powders) and on adatoms' sites and magnetism (5 of 6 right, but not Co's site).", "known_errors": "The search can miss a lower path or minimum. A second one, with other random starts and twice the effort, moved 5 of 58 random cases' barriers by over 0.1 eV: one down by 0.4 eV (53%), and four up by 8 to 14%. Another learned potential led DFT to a barrier over 0.1 eV lower in 2 of 27 (by 4 to 5%), and to such a deeper minimum in 1 of 28 (by 7% of its binding). Cells about twice as large moved 10 barriers by 0.05 eV on average (1.5% of their mean, but 45% of the smallest), and their binding energies by up to 7%, though the cases that depend most on the k-mesh weren't among them. In 4 cases VASP, on the same structures, differed by up to 0.02 eV in the barrier (at most 8%) and up to 0.13 eV in the binding energy (29% of that one).", "definitions": "A minimum counts if the guest has pulled none of the sheet's atoms from its place and lies within 3.2 Å of the defect's axis, or else only where no other was found. A landing is the lowest such one that an atom dropped from that side relaxed into, which can lie within the sheet, or at which the proposed paths stopped at over 2.1 Å from the middle on that side, if the way from there has the same top. A barrier is the path's top over that landing, so it leaves out the energy to get away again afterwards. The binding energy is the free atom's and the empty sheet's, less that of the deepest minimum that counts, which needn't lie on the path. A height is over the sheet's middle plane, as that lies about the atom. The solid metal is fcc Sr.", "empty_sheet": {"cell": "W27S53O1", "unstrained_lattice_constant_A": 3.17, "faces_are_alike": false, "widest_straight_channel_radius_to_the_nuclei_A": 1.78, "cell_moment_muB": {"r²SCAN+rVV10": 0.0, "HSE06+rVV10": 0.0, "rev-vdW-DF2": 0.0, "RPBE": 0.0}, "highest_filled_and_lowest_empty_level_from_the_upper_vacuum_eV": {"r²SCAN+rVV10": [-5.95, -4.04], "HSE06+rVV10": [-6.23, -3.89]}, "about": "This is the lowest form that was found from starts near the plain cut. One whose atoms have hopped to other sites could be lower.", "largest_move_as_the_opening_relaxed_A": 0.17}, "free_atom_moment_muB": {"r²SCAN+rVV10": 0.0, "HSE06+rVV10": 0.0, "rev-vdW-DF2": 0.0, "RPBE": 0.0}, "outcome": "In r²SCAN+rVV10 the cell's moment is 2 μB at the upper landing and 0 at the top, so the barrier assumes that the spin changes freely on the way.", "energies": {"barrier_from_above_eV": {"r²SCAN+rVV10": 8.84, "HSE06+rVV10": 9.07, "rev-vdW-DF2": 8.58, "RPBE": 8.45}, "barrier_from_below_eV": {"r²SCAN+rVV10": 8.04, "HSE06+rVV10": 8.31, "rev-vdW-DF2": 7.81, "RPBE": 7.84}, "binding_energy_eV": {"r²SCAN+rVV10": 2.04, "HSE06+rVV10": 1.78, "rev-vdW-DF2": 1.6, "RPBE": 0.84}, "top_over_the_free_atom_eV": {"r²SCAN+rVV10": 6.8, "HSE06+rVV10": 7.28, "rev-vdW-DF2": 6.97, "RPBE": 7.62}, "deepest_minimum_over_the_solid_metal_eV": {"r²SCAN+rVV10": -0.06}, "top_over_the_solid_metal_eV": {"r²SCAN+rVV10": 8.78}, "deepest_minimum_over_an_adatom_on_the_perfect_sheet_eV": {"r²SCAN+rVV10": -0.78, "HSE06+rVV10": -0.74, "rev-vdW-DF2": -0.75, "RPBE": -0.6}, "top_over_an_adatom_on_the_perfect_sheet_eV": {"r²SCAN+rVV10": 8.06, "HSE06+rVV10": 8.33, "rev-vdW-DF2": 7.83, "RPBE": 7.85}}, "agreement": {"barrier_from_above": "The 4 functionals span 0.62 eV (7% of r²SCAN+rVV10's value), and agree on the sign.", "binding_energy": "The 4 functionals span 1.20 eV (59% of r²SCAN+rVV10's value), and agree on the sign.", "top_over_the_free_atom": "The 4 functionals span 0.82 eV (12% of r²SCAN+rVV10's value), and agree on the sign."}, "rates": {"about": "log₁₀ of the passages a second of an atom at the upper landing, by Arrhenius's law with an assumed, and not calculated, attempt frequency of 10¹³ per second. It leaves out getting away on the far side, and the atom's leaving by easier ways.", "at_100_C": {"r²SCAN+rVV10": -106.4, "HSE06+rVV10": -109.5, "rev-vdW-DF2": -102.9, "RPBE": -101.1, "spread_in_decades": 8.4}, "at_400_C": {"r²SCAN+rVV10": -53.2, "HSE06+rVV10": -54.9, "rev-vdW-DF2": -51.2, "RPBE": -50.3, "spread_in_decades": 4.6}}, "landing_from_above": {"height_A": 3.3, "nearest_neighbours_A": {"O": [2.3], "S": [3.1, 3.11], "W": [3.67, 3.68]}, "guest_hirshfeld_moment_muB": 0.47, "guest_bader_charge_e": 1.3, "largest_move_of_a_sheet_atom_A": 0.05, "cell_moment_muB": {"r²SCAN+rVV10": 2.0, "HSE06+rVV10": 2.0, "rev-vdW-DF2": 1.82, "RPBE": 1.99}, "about_the_moments": "On the finer k-mesh r²SCAN+rVV10 gives the cell 0.44 μB, so these moments, and the splitting of any levels, come partly from the coarser one.", "highest_filled_and_lowest_empty_level_from_the_upper_vacuum_eV": {"r²SCAN+rVV10": [-3.52, -3.46], "HSE06+rVV10": [-3.6, -3.34]}}, "landing_from_below": {"height_A": -3.87, "nearest_neighbours_A": {"S": [2.95, 2.95, 2.99]}, "guest_hirshfeld_moment_muB": 0.7, "guest_bader_charge_e": 1.07, "largest_move_of_a_sheet_atom_A": 0.05, "cell_moment_muB": {"r²SCAN+rVV10": 2.0, "HSE06+rVV10": 2.0, "rev-vdW-DF2": 0.0, "RPBE": 0.0}, "about_the_moments": "On the finer k-mesh r²SCAN+rVV10 gives the cell 0.44 μB, so these moments, and the splitting of any levels, come partly from the coarser one.", "highest_filled_and_lowest_empty_level_from_the_upper_vacuum_eV": {"r²SCAN+rVV10": [-4.15, -4.08], "HSE06+rVV10": [-4.2, -3.94]}}, "top_of_the_path": {"height_A": 0.71, "nearest_neighbours_A": {"O": [2.12], "S": [2.69, 2.71, 2.9, 2.95, 3.0], "W": [2.75, 2.93, 3.13, 3.19, 3.65]}, "guest_hirshfeld_moment_muB": 0.03, "guest_bader_charge_e": 1.29, "sheet_bonds_opened": ["O–W from 2.06 to 4.53 Å", "S–W from 2.41 to 5.19 Å", "S–W from 2.40 to 4.01 Å", "S–W from 2.40 to 3.80 Å", "S–W from 2.42 to 4.24 Å"], "sheet_bonds_made": ["S–W from 4.07 to 2.39 Å"], "largest_move_of_a_sheet_atom_A": 2.74, "cell_moment_muB": {"r²SCAN+rVV10": 0.0, "HSE06+rVV10": 0.0, "rev-vdW-DF2": 0.0, "RPBE": 0.0}, "highest_filled_and_lowest_empty_level_from_the_upper_vacuum_eV": {"r²SCAN+rVV10": [-5.37, -4.88], "HSE06+rVV10": [-5.62, -4.71]}, "energy_of_bending_the_sheet_alone_eV": 10.78}, "path": {"about": "From above to below, in r²SCAN+rVV10, without the finer mesh. Energies count from the landing from above, and the images' include the smearing's entropy.", "steps": [{"minimum_eV": 0.0, "height_A": 3.3, "nearest_neighbours_A": {"O": [2.3], "S": [3.1, 3.11], "W": [3.67, 3.68]}}, {"hop": "climbed", "top_eV": 8.9, "images_height_A": [3.3, 3.13, 2.76, 0.71, 0.48, -0.79, -2.7, -3.88, -3.87], "images_eV": [0.0, 3.54, 5.43, 8.9, 7.41, 7.09, 6.38, 4.21, 0.81], "images_cell_moment_muB": [2.0, 0.0, 0.0, 0.0, 2.0, 0.0, 0.0, 0.0, 0.0]}, {"minimum_eV": 0.8, "height_A": -3.87, "nearest_neighbours_A": {"S": [2.95, 2.95, 2.99]}}], "crosses_this_far_from_the_axis_A": 1.6, "higher_paths_tops_eV": [9.11, 9.79]}, "structures": {"about": "Cartesian positions in Å, from r²SCAN+rVV10, of the guest and of 24 of the sheet's atoms about its way.", "cell": [[14.265, 8.236, 0.0], [-14.265, 8.236, 0.0], [0.0, 0.0, 17.0]], "empty": ["W 3.15 -1.82 -0.02", "W 1.52 0.88 -0.08", "S 3.10 0.01 1.53", "S 3.17 0.01 -1.59", "S -4.74 2.74 1.57", "W -1.52 0.88 -0.08", "O 0.00 0.00 1.01", "S 0.00 0.00 -1.73", "W -3.16 3.64 0.00", "S -1.55 2.68 1.53", "S -1.60 2.74 -1.59", "W 0.00 3.64 -0.02", "S 1.55 2.68 1.53", "S 1.60 2.74 -1.59", "W 3.16 3.64 0.00", "W -3.15 -1.82 -0.02", "S -1.54 -2.68 1.53", "S -1.57 -2.75 -1.59", "W 0.00 -1.76 -0.08", "S 1.54 -2.68 1.53", "S 1.57 -2.75 -1.59", "W -4.74 0.92 0.00", "S -3.10 0.01 1.53", "S -3.17 0.01 -1.59"], "landing_from_above": ["Sr -0.01 0.57 3.22", "W 3.15 -1.83 -0.03", "W 1.54 0.89 -0.10", "S 3.08 0.00 1.54", "S 3.19 0.01 -1.59", "S -4.75 2.74 1.58", "W -1.54 0.89 -0.10", "O 0.00 -0.02 1.00", "S 0.00 0.00 -1.73", "W -3.17 3.65 0.00", "S -1.55 2.68 1.54", "S -1.60 2.76 -1.59", "W 0.00 3.64 -0.02", "S 1.55 2.68 1.55", "S 1.60 2.76 -1.59", "W 3.17 3.65 0.00", "W -3.15 -1.83 -0.02", "S -1.54 -2.68 1.53", "S -1.58 -2.76 -1.60", "W 0.00 -1.80 -0.10", "S 1.54 -2.68 1.53", "S 1.58 -2.76 -1.60", "W -4.74 0.92 0.01", "S -3.08 0.00 1.54", "S -3.19 0.01 -1.59"], "landing_from_below": ["Sr -1.74 1.01 -3.94", "W 3.15 -1.82 -0.03", "W 1.54 0.89 -0.09", "S 3.09 0.01 1.53", "S 3.19 0.01 -1.59", "S -4.75 2.74 1.57", "W -1.52 0.88 -0.10", "O 0.00 0.00 0.96", "S 0.03 -0.02 -1.76", "W -3.18 3.65 0.00", "S -1.56 2.67 1.51", "S -1.60 2.78 -1.59", "W 0.02 3.64 -0.03", "S 1.56 2.68 1.53", "S 1.61 2.75 -1.60", "W 3.17 3.65 0.00", "W -3.15 -1.84 -0.03", "S -1.54 -2.69 1.53", "S -1.58 -2.77 -1.60", "W 0.00 -1.78 -0.09", "S 1.54 -2.68 1.53", "S 1.58 -2.77 -1.59", "W -4.76 0.93 0.00", "S -3.09 0.01 1.51", "S -3.20 -0.01 -1.59"], "top_of_the_path": ["Sr -0.87 0.88 0.86", "W 3.31 -1.90 -0.23", "W 1.85 0.69 -0.21", "S 3.38 -0.11 1.39", "S 3.38 -0.05 -1.82", "S -4.94 2.93 1.71", "W -3.41 1.10 1.89", "O 0.77 -0.45 1.09", "S 0.18 -0.10 -1.65", "W -3.28 3.79 0.12", "S -1.95 3.06 2.03", "S -1.62 2.76 -1.29", "W -0.02 3.78 0.02", "S 1.55 2.55 1.45", "S 1.52 2.70 -1.58", "W 3.16 3.60 -0.07", "W -3.14 -1.88 0.15", "S -1.39 -2.68 1.57", "S -1.58 -2.66 -1.53", "W 0.23 -1.94 -0.12", "S 1.80 -2.87 1.40", "S 1.67 -2.86 -1.76", "W -5.12 1.11 -0.01", "S -3.29 -0.23 3.57", "S -3.07 0.26 -0.60"]}, "run_times": ["relaxation with r²SCAN+rVV10 in our DFT code (3 atoms): 5 s on 8 vCPUs (AMD EPYC).", "starting structures, relaxed by the learned potential PET-MAD-S 1.6 (81 atoms): 51 s on 4 vCPUs (AMD EPYC).", "r²SCAN+rVV10 relaxations in our DFT code, with searches for lower electronic states, 15 runs (81 to 82 atoms): 87 to 2,446 s each on 16 vCPUs (AMD EPYC, AMD EPYC 9755, Intel Xeon).", "a search for resting places and paths, by the learned potential PET-MAD-S 1.6 (82 atoms): 1,113 s on 8 vCPUs (AMD EPYC).", "r²SCAN+rVV10 climbing elastic band in our DFT code, with a search for lower electronic states at its top, 4 runs (82 atoms): 3,073 to 10,542 s each on 16 vCPUs (AMD EPYC 9755, Intel Xeon).", "single points in our DFT code, with searches for lower electronic states, by r²SCAN+rVV10, rev-vdW-DF2, RPBE, 6 runs (1 to 82 atoms): 61 to 3,876 s each on 16 vCPUs (AMD EPYC, AMD EPYC 9755, Intel Xeon).", "HSE06+rVV10 single point in our DFT code, started from r²SCAN+rVV10's, with searches for lower electronic states, 4 runs (1 to 82 atoms): 23 to 175 s each on one H100.", "single points in our DFT code, with searches for lower electronic states, by r²SCAN+rVV10 (81 atoms): 670 s on 16 vCPUs (Intel Xeon).", "HSE06+rVV10 single point in our DFT code, started from r²SCAN+rVV10's, with searches for lower electronic states (81 atoms): 33 s on one H200.", "r²SCAN+rVV10 relaxation of the solid metal in our DFT code (1 atoms): 98 s on 8 vCPUs (Intel Xeon)."]}